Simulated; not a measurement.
{"material": "amorphous Dy₀.₇Ta₀.₃O₁.₅₄N₀.₁₇ on GaAs", "family": "amorphous insulators on silicon, germanium and other cubic channels", "design": {"channel": "GaAs", "host": "Dy", "guest": "Ta", "share": 0.3, "nitrogen": 0.1}, "what": "one cell of amorphous Dy₀.₇Ta₀.₃O₁.₅₄N₀.₁₇", "formula": "Dy25Ta11N6O56", "method": "Quenched from the melt with the learned potential PET-MAD, which also gave the vibrations, and relaxed with its cell in r²SCAN (our DFT code). The gap with vibrations is from one snapshot, so its difference from the gap at rest is noisy. A gap is at Γ. It passes over one filled level for every 20 anions, and up to as many empty ones that are spread over fewer than ten atoms. The optical permittivity is from r²SCAN in VASP.", "check_against_measurements": {"summary": "This method failed its check, against internal photoemission from one group on 12 channels and photoemission from seven groups on silicon. Between channels, a change in the insulator's conduction edge over the channel's valence edge was 0.68 eV off (root mean square), where 0.5 was allowed and predicting no change gives 0.70. A change of insulator was 0.69 eV off for electrons, against 0.64, and 0.87 for holes, against 0.92. Without silica, both were about twice as far off as predicting no change. Against internal photoemission, the conduction edges of insulators other than silica lay 0.5 eV too low on silicon, on average, and 0.5 eV too high on germanium. Barriers for holes were 0.7 eV too high on average, and Al₂O₃'s and HfO₂'s on silicon 0.9 to 2.3 eV too high. Nine of the alloy channels weren't compared, SiGe among them. The channel's gap, which the barrier for electrons subtracts, is unchecked, as are the density, the permittivity and the bonds.", "properties": {}}, "known_limit": "Where our DFT code holds a lanthanide's 4f shell in the core, it uses pslibrary's PAW files with an added f projector. That projector was set by agreement with VASP, so a repeat in VASP isn't wholly independent.", "caveats": ["The learned potential treated Dy as Y. DFT has Dy with its 4f shell in the core, so the edges leave out any 4f levels.", "By our own rule, a cell is partly crystallised if its cations' strongest Bragg peak is over half a perfect crystal's. Glassy ones have 0.15 to 0.4 of it, and some lie between.", "The hybrid's gaps of these glasses can miss those of real films by about 2 eV either way. Silica's is 9.9 eV against a measured 8.9 (Afanas'ev and Stesmans, 2000)."], "quench_ps": 14.1, "partly_crystallised": false, "density_g_cm3": 8.12, "optical_permittivity_zz": 4.017, "gap_ev": {"r2scan": 4.073, "hse06": 5.012, "dielectric_dependent_pbe0": 5.753, "dielectric_dependent_pbe0_with_vibrations": 5.491}, "cations": {"Dy": {"anions_around": 6.52, "median_bond_angstrom": 2.318}, "Ta": {"anions_around": 5.182, "median_bond_angstrom": 1.937}}, "largest_force_left_ev_angstrom": 0.208, "structure_from_learned_potential": {"lattice_angstrom": [[11.273, 0.0, 0.0], [0.0, 11.273, 0.0], [0.0, 0.0, 11.273]], "sites_fractional": [["Dy", 0.0234, 0.358, 0.7904], ["Dy", 0.0061, 0.763, 0.1662], ["Dy", 0.7777, 0.4935, 0.2808], ["Ta", 0.8278, 0.9118, 0.9242], ["Ta", 0.1562, 0.0302, 0.2425], ["O", 0.3486, 0.6797, 0.9055], ["O", 0.6711, 0.3404, 0.1811], ["Dy", 0.3597, 0.8227, 0.2663], ["O", 0.1967, 0.7326, 0.6638], ["O", 0.1493, 0.1396, 0.4119], ["N", 0.6643, 0.177, 0.6972], ["O", 0.6674, 0.9304, 0.9835], ["O", 0.5981, 0.4403, 0.6675], ["Dy", 0.7772, 0.7773, 0.5808], ["O", 0.4656, 0.4477, 0.0585], ["O", 0.0617, 0.1533, 0.1842], ["O", 0.1454, 0.4058, 0.36], ["O", 0.2126, 0.4072, 0.8297], ["Ta", 0.8492, 0.4956, 0.5862], ["O", 0.2944, 0.667, 0.1574], ["Ta", 0.3819, 0.8448, 0.8997], ["O", 0.9873, 0.9406, 0.8554], ["Dy", 0.7038, 0.805, 0.1561], ["O", 0.3225, 0.0292, 0.2604], ["Dy", 0.3617, 0.1015, 0.473], ["O", 0.5073, 0.2996, 0.8701], ["Dy", 0.7949, 0.5919, 0.9675], ["Dy", 0.0805, 0.8754, 0.7079], ["O", 0.0913, 0.9046, 0.3304], ["O", 0.5249, 0.7272, 0.2625], ["O", 0.8407, 0.3654, 0.4613], ["O", 0.7104, 0.3979, 0.9287], ["N", 0.8597, 0.778, 0.0152], ["O", 0.4337, 0.0193, 0.6401], ["N", 0.9128, 0.3554, 0.1959], ["Ta", 0.2265, 0.5373, 0.2383], ["Dy", 0.5062, 0.3287, 0.3018], ["O", 0.372, 0.4926, 0.3084], ["O", 0.1938, 0.9943, 0.5994], ["O", 0.8813, 0.0414, 0.0285], ["Dy", 0.0687, 0.0859, 0.969], ["O", 0.9757, 0.8138, 0.5498], ["O", 0.361, 0.2906, 0.4232], ["O", 0.4576, 0.2322, 0.1176], ["Dy", 0.912, 0.955, 0.4037], ["Dy", 0.4933, 0.6101, 0.4315], ["Dy", 0.5814, 0.6346, 0.7358], ["Dy", 0.312, 0.1039, 0.7782], ["O", 0.451, 0.9227, 0.4252], ["O", 0.9413, 0.5775, 0.1268], ["Dy", 0.9934, 0.2734, 0.3533], ["O", 0.0048, 0.5306, 0.6183], ["O", 0.1028, 0.6386, 0.3016], ["O", 0.7768, 0.6113, 0.695], ["O", 0.4556, 0.0169, 0.8854], ["O", 0.068, 0.3065, 0.5627], ["Ta", 0.6015, 0.9929, 0.388], ["Dy", 0.3865, 0.8173, 0.5909], ["Ta", 0.0069, 0.4243, 0.0713], ["N", 0.7296, 0.9626, 0.4938], ["O", 0.5877, 0.7404, 0.5554], ["O", 0.7631, 0.8757, 0.7612], ["O", 0.8215, 0.6055, 0.4588], ["O", 0.6279, 0.9779, 0.222], ["Dy", 0.5995, 0.9946, 0.7475], ["Ta", 0.0977, 0.1365, 0.5928], ["Dy", 0.2701, 0.575, 0.751], ["O", 0.662, 0.171, 0.0191], ["O", 0.4862, 0.8196, 0.77], ["O", 0.9621, 0.4933, 0.914], ["O", 0.8525, 0.1315, 0.3309], ["O", 0.2684, 0.2198, 0.6135], ["N", 0.1763, 0.4356, 0.1111], ["O", 0.3086, 0.7258, 0.4301], ["O", 0.608, 0.4699, 0.3781], ["O", 0.2393, 0.5024, 0.5636], ["O", 0.8578, 0.8244, 0.2685], ["Dy", 0.4916, 0.6327, 0.0763], ["Dy", 0.5178, 0.0478, 0.0672], ["Dy", 0.3072, 0.3357, 0.9886], ["Ta", 0.6554, 0.327, 0.7683], ["O", 0.1351, 0.936, 0.1054], ["O", 0.4169, 0.619, 0.6428], ["O", 0.942, 0.0944, 0.5564], ["O", 0.2451, 0.9173, 0.8372], ["N", 0.5708, 0.1541, 0.4121], ["O", 0.0022, 0.276, 0.9703], ["Dy", 0.7534, 0.1861, 0.5206], ["Dy", 0.1139, 0.6677, 0.4954], ["O", 0.2525, 0.1592, 0.9535], ["Dy", 0.8206, 0.1831, 0.1425], ["O", 0.8294, 0.3649, 0.7081], ["Ta", 0.2268, 0.3565, 0.4982], ["Ta", 0.5889, 0.3247, 0.0307], ["O", 0.0891, 0.1496, 0.7607], ["O", 0.6944, 0.6059, 0.1412], ["O", 0.6107, 0.6499, 0.9239], ["O", 0.4307, 0.8551, 0.0631]]}, "structure_after_r2scan": {"lattice_angstrom": [[11.246, 0.095, -0.445], [0.095, 11.492, -0.41], [-0.445, -0.41, 11.161]], "sites_fractional": [["Dy", 0.0074, 0.3826, 0.7502], ["Dy", 0.9957, 0.7394, 0.172], ["Dy", 0.8024, 0.5062, 0.2608], ["Ta", 0.8649, 0.8984, 0.9197], ["Ta", 0.1707, 0.0405, 0.2406], ["O", 0.3572, 0.6841, 0.9005], ["O", 0.6435, 0.3895, 0.2218], ["Dy", 0.3638, 0.8303, 0.2606], ["O", 0.1563, 0.7131, 0.6668], ["O", 0.1517, 0.1334, 0.4057], ["N", 0.6715, 0.1788, 0.7482], ["O", 0.7106, 0.9538, 0.9842], ["O", 0.5662, 0.44, 0.7131], ["Dy", 0.7789, 0.7816, 0.576], ["O", 0.4314, 0.4485, 0.0403], ["O", 0.0898, 0.1597, 0.168], ["O", 0.1472, 0.3801, 0.3495], ["O", 0.1922, 0.4334, 0.8064], ["Ta", 0.8066, 0.485, 0.5504], ["O", 0.2869, 0.661, 0.1644], ["Ta", 0.4047, 0.8426, 0.898], ["O", 0.0229, 0.9129, 0.8658], ["Dy", 0.6895, 0.8152, 0.1276], ["O", 0.3417, 0.0474, 0.2822], ["Dy", 0.3866, 0.1088, 0.4892], ["O", 0.4407, 0.274, 0.8506], ["Dy", 0.7771, 0.5827, 0.9692], ["Dy", 0.096, 0.8852, 0.6951], ["O", 0.0858, 0.9066, 0.2759], ["O", 0.5241, 0.7278, 0.2589], ["O", 0.8582, 0.3874, 0.4075], ["O", 0.6581, 0.3915, 0.9565], ["N", 0.8669, 0.7642, 0.0068], ["O", 0.4559, 0.0274, 0.6588], ["N", 0.8911, 0.3229, 0.15], ["Ta", 0.2291, 0.5376, 0.2471], ["Dy", 0.5266, 0.34, 0.3689], ["O", 0.3823, 0.4899, 0.3206], ["O", 0.214, 0.9795, 0.5672], ["O", 0.9159, 0.0425, 0.0158], ["Dy", 0.0968, 0.088, 0.9647], ["O", 0.9718, 0.8189, 0.5385], ["O", 0.3711, 0.2973, 0.4562], ["O", 0.4478, 0.2621, 0.1818], ["Dy", 0.9221, 0.9478, 0.3935], ["Dy", 0.4963, 0.6323, 0.4237], ["Dy", 0.5799, 0.6383, 0.7267], ["Dy", 0.334, 0.108, 0.7888], ["O", 0.4743, 0.9345, 0.4278], ["O", 0.9243, 0.5569, 0.125], ["Dy", 0.9819, 0.2609, 0.3237], ["O", 0.9718, 0.5176, 0.6231], ["O", 0.1004, 0.6246, 0.3144], ["O", 0.7607, 0.61, 0.6714], ["O", 0.4635, 0.0111, 0.9143], ["O", 0.0702, 0.2913, 0.5619], ["Ta", 0.6141, 0.005, 0.3837], ["Dy", 0.3983, 0.8387, 0.589], ["Ta", 0.9901, 0.3998, 0.0532], ["N", 0.7446, 0.9618, 0.4853], ["O", 0.588, 0.7561, 0.5594], ["O", 0.78, 0.8833, 0.7605], ["O", 0.8451, 0.6175, 0.4445], ["O", 0.6319, 0.9974, 0.2123], ["Dy", 0.6153, 0.0007, 0.7977], ["Ta", 0.1193, 0.123, 0.585], ["Dy", 0.2729, 0.5856, 0.7355], ["O", 0.6041, 0.1814, 0.0387], ["O", 0.5103, 0.8262, 0.7762], ["O", 0.9128, 0.4565, 0.904], ["O", 0.8707, 0.106, 0.2994], ["O", 0.2731, 0.2124, 0.622], ["N", 0.1573, 0.4454, 0.1143], ["O", 0.3361, 0.746, 0.4178], ["O", 0.6372, 0.4845, 0.4662], ["O", 0.2177, 0.5013, 0.5543], ["O", 0.8486, 0.8148, 0.2564], ["Dy", 0.4808, 0.6321, 0.0721], ["Dy", 0.4295, 0.0804, 0.0974], ["Dy", 0.2624, 0.3527, 0.9661], ["Ta", 0.5909, 0.3164, 0.8073], ["O", 0.2173, 0.9721, 0.091], ["O", 0.4103, 0.6417, 0.6272], ["O", 0.9562, 0.0836, 0.5619], ["O", 0.276, 0.9066, 0.8062], ["N", 0.5905, 0.1618, 0.4427], ["O", 0.0614, 0.2829, 0.9393], ["Dy", 0.7649, 0.165, 0.5802], ["Dy", 0.0497, 0.6374, 0.5068], ["O", 0.285, 0.1624, 0.9772], ["Dy", 0.7778, 0.1159, 0.1212], ["O", 0.8217, 0.346, 0.6388], ["Ta", 0.2181, 0.3494, 0.4987], ["Ta", 0.5543, 0.336, 0.0844], ["O", 0.1253, 0.1037, 0.7561], ["O", 0.6862, 0.6137, 0.1367], ["O", 0.6026, 0.6675, 0.9265], ["O", 0.453, 0.8495, 0.07]]}, "run_times": ["r²SCAN and HSE06 on the channel's crystal in our DFT code (8 atoms): 46 s on 16 vCPUs (Intel Xeon).", "melt, quench and vibrations of the glass with PET-MAD, 6 runs (98 atoms): 802 to 1,254 s each on 4 vCPUs (Intel Xeon).", "r²SCAN relaxation of the glass in our DFT code, 6 runs (98 atoms): 187 to 1,142 s each on 16 vCPUs (AMD EPYC, Intel Xeon).", "levels of the glass in our DFT code, once with HSE06 and twice with dielectric-dependent PBE0, 6 runs (98 atoms): 209 to 432 s each on 16 vCPUs (AMD EPYC, Intel Xeon).", "melt and quench of the insulator on the channel with PET-MAD, 10 runs (227 atoms): 581 to 1,130 s each on 16 vCPUs (AMD EPYC, Intel Xeon).", "r²SCAN relaxation of the stack in our DFT code, 10 runs (227 atoms): 309 to 1,082 s each on 16 vCPUs (AMD EPYC, Intel Xeon)."]}